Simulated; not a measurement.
{"formula": "SnV4O12", "space_group": "C2", "property": "piezoelectric response", "method": {"name": "r²SCAN, from the Berry phases and stresses of strained cells, the Born charges and the vibrations at Γ, at 0 K", "program": "dft", "known_error": "In our tests of r²SCAN on three crystals like wurtzite, d₃₃ was 2 to 20% from the measured one, and a soft crystal's coefficients, or those whose electrons' and atoms' parts largely cancel, can be much further off."}, "notes": ["The coefficients are the independent ones of one domain, in Voigt's notation, with x along a and y in the plane of a and b. e is for a held strain, and d for a free crystal.", "The values leave out spin–orbit coupling.", "The remaining notes are on the crystal's structure and ground state.", "In our tests on thirteen oxides of pentavalent V, the gap in r²SCAN was from 13% narrower than the measured one to 30% wider, and more often wider."], "values": {"largest_longitudinal_e_C_per_m2": 0.36, "largest_longitudinal_d_pC_per_N": 11.3, "largest_shear_d_pC_per_N": 15.4, "size_of_hydrostatic_d_pC_per_N": 3.8, "largest_longitudinal_g_mV_m_per_N": 157, "largest_thickness_coupling_k2_percent": 3.0, "largest_shear_thickness_coupling_k2_percent": 4.9, "largest_clamped_film_e31f_C_per_m2": 0.46, "largest_harvesting_figure_GPa": 3.1, "e_C_per_m2": {"e14": -0.07, "e16": 0.07, "e21": -0.22, "e22": 0.35, "e23": 0.19, "e25": -0.01, "e34": 0.16, "e36": -0.15}, "d_pC_per_N": {"d14": -4.3, "d16": 1.9, "d21": -8.6, "d22": 11.3, "d23": 1.2, "d25": -3.5, "d34": 9.9, "d36": -4.1}, "elastic_constants_GPa": {"C11": 85.3, "C12": 41.0, "C13": 21.9, "C22": 60.1, "C23": 23.1, "C33": 92.2, "C44": 16.8, "C55": 20.2, "C66": 37.9, "C15": -7.6, "C25": 0.3, "C35": -3.2, "C46": 0.6}}, "structure": {"cell": {"a": 10.219, "b": 8.897, "c": 5.867, "beta": 110}, "sites": [["Sn", "2a", 0, -0.0071, 0], ["V", "4c", 0.1966, 0.3287, 0.9781], ["V", "4c", 0.209, 0.5084, 0.4951], ["O", "4c", 0.1163, -0.0001, 0.3557], ["O", "4c", 0.1297, 0.8295, 0.9466], ["O", "4c", 0.1349, 0.4262, 0.7041], ["O", "4c", 0.1332, 0.1519, 0.9425], ["O", "4c", 0.1496, 0.4215, 0.198], ["O", "4c", 0.1667, 0.6805, 0.4633]], "relaxed_in": "r²SCAN", "starting_structure": "a calculated one from the Materials Project"}, "ground_state": {"method": "r²SCAN", "program": "dft", "energy_above_hull_meV_per_atom": 37, "magnetic_order": "none"}, "notes_on_the_results": {"notes": ["The longitudinal e is largest in size along (x, y, z) = (−0.14, 0.90, 0.41), at +0.36 C/m². Of that, +0.04 comes from the electrons with the atoms held, and +0.32 from the atoms' shifts, to which the vibration at 144 cm⁻¹ (50% O, 25% Sn and 25% V, by kinetic energy) gives +0.35.", "A plate's most nearly longitudinal thickness vibration has a coupling k² of up to 3.0%, with the plate's normal along b. Along it, the static permittivity with the cell held is 7.4, and the stiffness against stretching is 60 GPa. A shear thickness vibration's k² is up to 4.9%, with the normal along (x, y, z) = (−0.61, 0.78, 0.14). Its motion is along (x, y, z) = (0.67, 0.66, 0.35), with an e of 0.23 C/m² in size and a stiffness at zero field of 15.7 GPa. The static permittivity along that normal is 7.7.", "In a film that its substrate holds in the plane, the transverse coefficient e₃₁,f, which is the charge on its faces for a stretch in the plane, is up to 0.46 C/m² in size, with the film's normal along b. With that normal, e₃₁,f is −0.46 C/m² for a stretch along (x, y, z) = (1.00, 0.00, 0.01), against +0.06 for one across that. Of the −0.46, −0.17 comes from the electrons with the atoms held, and −0.29 from the atoms' shifts, to which the vibration at 144 cm⁻¹ (50% O, 25% Sn and 25% V, by kinetic energy) gives −0.37. The harvesting figure e₃₁,f²/ε is up to 3.1 GPa, with the normal along b, where the film's relative permittivity is 7.6.", "In size, the largest longitudinal d is 11.3 pC/N, along b. The largest voltage coefficient g of a plate with electrodes on its faces, which is d over the free crystal's permittivity, both along its normal, is 157 mV m/N, along b. The largest shear coefficient of any cut is 15.4 pC/N in size, with the field along (x, y, z) = (0.58, 0.81, 0.08), and the shear in a plane that contains the field. The hydrostatic coefficient, which is the polarisation that an equal pressure on all sides gives, is 3.8 pC/N in size. For a field along the polar axis, in whichever sense gives the larger result, the least of the three principal strain coefficients is −8.9 pC/N."]}, "run_times": {"this_property": ["r²SCAN DFPT Γ-point phonons, permittivity and Born charges with their ground state (17 atoms, 36 k-points, further k-points of its own for the field's response): 48 s on 16 vCPUs (AMD EPYC).", "r²SCAN single point with Berry-phase polarisation, 5 runs (17 atoms, 80 k-points): 58 to 67 s each on 4 vCPUs (AMD EPYC), summing to 5.2 min.", "r²SCAN single point with Berry-phase polarisation, 4 runs (17 atoms, 80 k-points): 33 to 38 s each on 16 vCPUs (AMD EPYC), summing to 2.3 min.", "Together these used 71 vCPU-minutes."]}}